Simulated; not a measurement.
{"formula": "Al2SiO5", "space_group": "P-1", "property": "point defect", "of": {"defect": "interstitial Al"}, "method": {"name": "HSE06 supercell at one k-point, with the atoms relaxed from where r²SCAN left them after a search in PBEsol, and corrected for its size, with r²SCAN's changes of energy in a larger supercell of 224 atoms", "program": "VASP 6.6.1, with our DFT code for the band gap and the permittivities, and pydefect 0.10.1 for the correction", "known_error": "This sort of defect wasn't checked systematically, but donors' levels deeper than 0.1 eV were 0.3 eV from measured ones on average, and anion vacancies' 0.5 eV; those tests had no larger supercell and no relaxation in the hybrid."}, "notes": ["Charges from +3 to +1 were calculated, in a supercell of 96 atoms whose images lie 9.6 Å apart. There, at one mean-value k-point, away from Γ, VASP relaxed 62 defect structures with PBEsol, and then, with r²SCAN, the best at each charge that the defect held. A relaxation stops, often at its first step in the second functional, once it is predicted to gain under 4 meV more in the first or 8 meV in the second, and that gain is counted. One that runs out of steps may have up to 50 meV left. The size correction (after Kumagai and Oba) uses a static permittivity of 7.7 to 8.3 by axis.", "Each charge's spin was chosen at a k-point that splits degenerate levels, and in PBEsol unless another came close there, so a higher one may be the true one. Only its likeliest places were calculated, so a lower one may have been missed. Only the nearest neighbours are listed, so longer bonds may be left out.", "The remaining notes are on the crystal's structure and ground state.", "The gap in r²SCAN is typically 20 to 30% too narrow, by our tests."], "caution": "Some of these results are doubtful; see the notes after them.", "structure": {"cell": {"a": 5.572, "b": 7.126, "c": 7.851, "alpha": 74, "beta": 89.98, "gamma": 78.88}, "sites": [["Al", "2i", 0.042, 0.3246, 0.296], ["Al", "2i", 0.1405, 0.9004, 0.3864], ["Al", "2i", 0.3357, 0.1115, 0.083], ["Al", "2i", 0.4504, 0.7028, 0.6988], ["Si", "2i", 0.2065, 0.7037, 0.065], ["Si", "2i", 0.3106, 0.2912, 0.6684], ["O", "2i", 0.0344, 0.2911, 0.0533], ["O", "2i", 0.0711, 0.2823, 0.5547], ["O", "2i", 0.1392, 0.8785, 0.6307], ["O", "2i", 0.1669, 0.8914, 0.1524], ["O", "2i", 0.2558, 0.4983, 0.2309], ["O", "2i", 0.2555, 0.501, 0.7249], ["O", "2i", 0.3192, 0.1223, 0.3151], ["O", "2i", 0.3711, 0.1094, 0.8532], ["O", "2i", 0.4352, 0.7167, 0.9354], ["O", "2i", 0.4549, 0.7249, 0.4546]], "relaxed_in": "r²SCAN", "starting_structure": "a measured one from the Crystallography Open Database"}, "values": {"host_band_gap_eV": 7.72, "stable_charges": [3, 1, 0], "further_charges_may_be_stable": true, "transition_levels": [{"charges": "+3/+1", "above_valence_band_eV": 4.95, "below_conduction_band_eV": 2.77}, {"charges": "+1/0", "above_valence_band_eV": 7.63, "below_conduction_band_eV": 0.09, "kind": "shallow donor"}]}, "ground_state": {"method": "r²SCAN", "program": "our DFT code", "energy_above_hull_meV_per_atom": 0, "magnetic_order": "none"}, "notes_on_the_results": {"notes": ["VASP then relaxed the perfect cell and three of the defect's structures in HSE06, on the same lattice. The perfect cell's atoms moved by up to 0.01 Å, which gained 0.01 eV, and the defect's structures were given the same moves beforehand. The valence-band top is the perfect cell's highest level, moved by r²SCAN's step from its k-point to the true top. The gap of 7.72 eV is HSE06's by our DFT code on r²SCAN's structure, plus the 0.02 eV by which relaxing widened it at the cell's k-point.", "With r²SCAN, VASP also relaxed the states that are stable or nearly so in a larger supercell, of 224 atoms whose images lie 13.2 Å apart, and corrected them likewise. That changed their energies by −0.07 eV at +3, +0.05 eV at +2 and −0.01 eV at +1. HSE06 wasn't run in that cell, and its energies at those charges are given the same changes. A still larger cell might move a level by up to as much again, either way.", "As the Fermi level rises through the gap, the defect's charge goes from +3 to +1, then 0. (+3/+1) lies 4.95 eV above the valence-band top and 2.77 eV below the conduction-band bottom. It takes more than one electron at once, but there the charge +2 lies 0.05 eV higher, so near that a negative U isn't shown. (+1/0) is shallow: no supercell had that charge, and a hydrogen-like model with a calculated band mass of 0.42 free-electron masses binds it by roughly 0.087 eV. No negative state was found to be stable in the gap.", "Counting from the valence-band top, the study from r²SCAN's energies, in HSE06's gap of 7.70 eV on r²SCAN's structure, has (+3/+2) at 4.94 eV; (+2/+1) at 5.10 eV; (+1/0) shallow, about 0.087 eV from the conduction-band bottom by a hydrogen-like model.", "At a charge of +3, it has 5 O at 1.78 to 2.03 Å. At a charge of +1, it has 5 O at 1.74 to 1.91 Å, and one Si atom has moved 1.4 Å away from it.", "The defect's own relaxation in HSE06 gained 0.01 eV at +3, 0.02 eV at +2 and 0.03 eV at +1.", "The following capture's numbers are only for information, and aren't settled, since one of its two states isn't counted as stable. At a charge of +1 the defect can capture a hole from the valence-band top, which frees 4.90 eV. The atoms then move, by 1.7 amu^½ Å in mass-weighted distance, and give 1.63 eV to phonons, so the emission peaks at 3.27 eV. Of that relaxation, 0.32 eV is the correction for the cell's size, mostly for the ions' polarisation beyond it. The motion and its forces are only those within the cell. By the forces that set off that motion, the phonons' mean energy is 81 meV, and so the Huang–Rhys factor is 20. That makes the band 0.86 eV wide at half its height in the cold, and 0.89 eV at 300 K. The two states' parabolas cross 1.6 eV up, which is the classical barrier to capture without light. Any error in HSE06's gap passes into these energies. This capture is at the level (+2/+1), 4.90 eV above the valence-band top and 2.81 eV below the conduction-band bottom. That isn't among the levels above, since the state at a charge of +2 misses being stable by 0.05 eV where it comes nearest. In that state, with one unpaired electron and 54% of the atoms' spin on one Si, it has 5 O at 1.74 to 1.89 Å, and one Si atom has moved 1.3 Å away from it.", "At a charge of +1 at least one starting structure didn't settle, or rearranged the whole cell, and is left out. No run was made at a charge of 0, so a deeper state there isn't ruled out. No run was made at a negative charge, since the search stops where PBEsol shows no level of the defect's own for more electrons, so such a state isn't ruled out. No search was made for a distortion that traps its electron on the host's atoms, and one so light is taken to stay free.", "A shallow level's depth isn't the hybrid's own, since the model takes its mass and permittivity from the study in r²SCAN. HSE06 often makes so wide a gap too narrow, by a few tenths of an eV or, in the widest, by over 2 eV, so levels may lie further from one edge or both than is given, and one just inside the true gap may be missed."]}, "run_times": {"this_property": ["Our DFT code, r²SCAN single point (32 atoms, 36 k-points): 6 s on 16 vCPUs (AMD EPYC).", "Our DFT code, HSE06 single point with band energies (32 atoms, 24 k-points, bands at 5 k-points): 2.2 min on 16 vCPUs (AMD EPYC).", "Our DFT code, r²SCAN single point with band energies (32 atoms, 72 k-points, bands at 4 k-points): 13 s on 16 vCPUs (AMD EPYC).", "Our DFT code, r²SCAN DFPT Γ-point phonons, permittivity and Born charges with their ground state (32 atoms, 36 k-points, further k-points of its own for the field's response): 88 s on 16 vCPUs (AMD EPYC).", "pydefect, finite-size charge corrections, 72 runs: 2 to 5 s each on 4 vCPUs, summing to 3.6 min.", "Its runs, timed or not, include those on the perfect crystal, and the semilocal search for the defect's structures."]}}